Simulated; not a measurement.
{"formula": "TiPd4In3", "space_group": "P4/mmm", "property": "orbital make-up of the electronic states", "method": {"name": "r²SCAN, with Löwdin's projections of the states", "program": "our DFT code", "known_error": "In our tests on 61 crystals, our DFT code and VASP agreed within 0.05 eV on a centre and 1 point on a share nine times in ten, but another choice of orbitals often changes a share by 10 to 60% of itself, and typically moves a centre by 0.1 eV, or by 0.3 for an early metal's d and 0.7 for a metal's p."}, "notes": ["Our DFT code projects the states on free atoms' orbitals, made orthogonal by Löwdin's method, and our own script averages over energy, so counts and shares are approximate.", "A shell's centre is the mean energy of the middle 80% of its filled states, over all its element's atoms, and its marks are the means around their 10% and 90% points. Its count includes its share of the bonds, so a formally empty shell has one too.", "Energies are from the Fermi level, and states are counted down to −12 eV, or −17 for Ti 3d, In 5s and In 5p. A shell may have gaps between its marks, so its centre is a mean and needn't be a level. Weight in a distant band can pull a mark far out, and the centre too.", "Densities of states are of both spins, and are converged to about 5%, except beside narrow peaks and in dips. Those at the Fermi level are averaged over about 0.1 eV, so beside a steep edge they take in its tail.", "The rest of the states lies in shells that aren't named, such as most elements' outer s, or in no orbital, as between the atoms. Most metals' empty p shells aren't projected on, so their neighbours' counts and shares take in part of that weight.", "These states are calculated without spin–orbit coupling, which would split In 5p."], "values": {"filled_shells": {"Ti 3d": {"electrons_per_atom": 2.6, "centre_eV": -2.11, "lower_mark_eV": -4.8, "upper_mark_eV": -0.2}, "Pd 4d": {"electrons_per_atom": 9.3, "centre_eV": -3.43, "lower_mark_eV": -4.8, "upper_mark_eV": -2.0}, "In 5s": {"electrons_per_atom": 1.0, "centre_eV": -6.57, "lower_mark_eV": -8.8, "upper_mark_eV": -1.9}, "In 5p": {"electrons_per_atom": 2.2, "centre_eV": -3.55, "lower_mark_eV": -7.1, "upper_mark_eV": -0.5}}, "states_at_the_fermi_level_per_eV_per_atom": 0.56, "mean_states_per_eV_per_atom_in_ranges_from_the_fermi_level": {"−1.5 to 0 eV": 0.5, "−0.3 to 0 eV": 0.57, "0 to 0.3 eV": 0.43, "0 to 1.5 eV": 0.65}, "shares_at_the_fermi_level_percent": {"Ti 3d": 41, "In 5p": 24, "Pd 4d": 24, "In 5s": 5, "the rest": 7}, "states_at_the_fermi_level_per_eV_per_atom_of_its_element": {"Ti 3d": 1.81, "Pd 4d": 0.26, "In 5s": 0.074, "In 5p": 0.36}}, "structure": {"cell": {"a": 4.57, "c": 6.5}, "sites": [["Ti", "1a", 0, 0, 0], ["Pd", "4i", 0, 0.5, 0.2365], ["In", "1b", 0, 0, 0.5], ["In", "1c", 0.5, 0.5, 0], ["In", "1d", 0.5, 0.5, 0.5]], "relaxed_in": "r²SCAN", "starting_structure": "a calculated one from the Alexandria database"}, "ground_state": {"method": "r²SCAN", "program": "our DFT code", "energy_above_hull_meV_per_atom": 13, "magnetic_order": "none"}, "notes_on_the_results": {"notes": ["Within 1.5 eV of the Fermi level the density of states, per eV and atom and averaged over about 0.1 eV, is highest (1.25) at +1.20 eV. It stays above half of that from +0.88 to +1.43 eV. Within 1.5 eV of the Fermi level it is lowest (0.20) at the lower end of that range."]}, "run_times": {"this_property": ["Our DFT code, r²SCAN single point with density of states (8 atoms, 384 k-points, 2,250-point k-mesh for the density of states): 15 s on 16 vCPUs (AMD EPYC)."]}}